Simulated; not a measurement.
{"formula": "La2NiIrO6", "space_group": "P2_1/c", "property": "Bader charges", "method": {"name": "r²SCAN+U (U = 2.4 eV on Ni), with Bader's analysis of the density", "program": "our DFT code", "known_error": "In our tests on over 100 crystals, our DFT code's and VASP's mean charges of an element differed by 0.01 e in the median, and by about 0.3 e at most, in perchlorates, where our DFT code's match a calculation with all the electrons."}, "notes": ["A Bader charge is not an oxidation state: in a salt it's usually smaller, and in an alloy it also counts how the atoms share the space.", "Our own script averages the atoms' charges, and gives any maximum of the density on a bond between two like atoms of a non-metal or metalloid to those atoms.", "The values leave out spin–orbit coupling.", "The remaining notes are on the crystal's structure and ground state.", "The ground state's two gaps alone don't show whether spin–orbit coupling has inverted the bands.", "The magnetic orders were compared without spin–orbit coupling, which is strong on Ir, and can change which is lowest.", "r²SCAN+U can choose the wrong magnetic order, or give one to a crystal that really has none."], "caution": "The crystal's structure or ground state is in some doubt; see the notes after the results.", "values": {"mean_charges_e": {"La": 2.16, "Ni": 1.34, "Ir": 1.68, "O": -1.22}, "mean_basin_volumes_Å3": {"La": 17.3, "Ni": 8.5, "Ir": 11.9, "O": 11.6}}, "structure": {"cell": {"a": 5.576, "b": 5.687, "c": 9.589, "beta": 125.1}, "sites": [["La", "4e", 0.2354, 0.0517, 0.7487], ["Ni", "2a", 0, 0, 0], ["Ir", "2d", 0.5, 0, 0.5], ["O", "4e", 0.1549, 0.2056, 0.4521], ["O", "4e", 0.2572, 0.7121, 0.4553], ["O", "4e", 0.341, 0.0175, 0.2531]], "relaxed_in": "r²SCAN+U (U = 2.4 eV on Ni)", "starting_structure": "a calculated one from the Materials Project"}, "ground_state": {"method": "r²SCAN+U", "program": "our DFT code", "energy_above_hull_meV_per_atom": 0, "magnetic_order": "ferrimagnetic"}, "notes_on_the_results": {"notes": ["The remaining notes are on the crystal's structure and ground state.", "The crystal has moments on Ir, which has no U, and in our tests on such compounds so narrow a gap in r²SCAN+U was typically a seventh of HSE06's."]}, "run_times": {"this_property": ["Our DFT code, r²SCAN+U single point with Bader charges (20 atoms, 160 k-points, spin-polarised): 71 s on 16 vCPUs (AMD EPYC)."]}}